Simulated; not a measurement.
{"formula": "MgHg2S3", "space_group": "Cmc2_1", "property": "surface energy and band edges", "of": {"face": "(1 1 0)", "terminations": ["MgHgS2, with MgHgS2 at 2.00 Å beneath it as cut", "HgS, with HgS at 0.09 Å beneath it as cut"]}, "method": {"name": "r²SCAN+rVV10 on a slab, with HSE06 for the band edges that are marked so", "program": "dft", "known_error": "In our tests on ten faces, ionisation energies were on average 0.4 eV off in HSE06 and 0.8 in r²SCAN, and up to 1.1 and 1.7 too low (MgO), and seven faces' affinities 0.3 and 0.4 eV off on average, and up to 0.9 and 1.2; the surface energy is untested."}, "notes": ["The cut breaks 6.3 Hg–S (2.56 Å) and 2.1 Mg–S (2.44 Å) bonds per nm², for the two new faces together.", "The slab's two sides differ, so its energy and stress are their means, and any pair of numbers is in the order of the terminations.", "The slab is bare and stoichiometric. A learned potential (PET-OMat) chose its cut and starting positions, from which r²SCAN+rVV10 relaxed it, with its middle held. A reconstruction may have been missed.", "The values leave out spin–orbit coupling.", "The remaining notes are on the crystal's structure and ground state.", "Without spin–orbit coupling, a narrow gap in r²SCAN+rVV10 of a compound of Sb, Te, Hg or Tl can be too wide as well as too narrow."], "caution": "Some of these results are doubtful; see the notes after them.", "values": {"mean_surface_energy_J_per_m2": 0.41, "ionisation_energy_eV": [6.07, 5.54], "electron_affinity_eV": [4.93, 4.4], "ionisation_energy_hse06_eV": [6.42, 5.87], "electron_affinity_hse06_eV": [4.67, 4.12], "mean_tensile_surface_stress_averaged_over_directions_N_per_m": 0.1, "outer_atoms_move_out_from_slab_middle_A": [{"S": 0.1, "Mg": -0.56, "Hg": -0.27}, {"Hg": -0.21, "S": 0.01}]}, "structure": {"cell": {"a": 12.297, "b": 7.113, "c": 6.719}, "sites": [["Mg", "4a", 0, 0.1656, 0], ["Hg", "8b", 0.1652, 0.3282, 0.4989], ["S", "4a", 0, 0.1514, 0.3625], ["S", "8b", 0.1608, 0.3306, 0.8799]], "relaxed_in": "r²SCAN+rVV10", "starting_structure": "a calculated one from the Alexandria database", "slab": {"atoms": 36, "thickness_A": 18.5, "surface_cell": {"a": 6.72, "b": 7.1, "gamma": 90.0}}}, "ground_state": {"method": "r²SCAN+rVV10", "program": "dft", "energy_above_hull_meV_per_atom": 53, "magnetic_order": "none"}, "notes_on_the_results": {"notes": ["Relaxing moves Hg atoms by up to 1.3 Å, so the values are of a face that has rearranged, and may no longer end as it was cut."]}, "run_times": {"this_property": ["The learned potential PET-OMat, first guess at the structure, which DFT may not use (12 atoms): 8 s on 4 vCPUs (AMD EPYC).", "The learned potential PET-OMat, screening and relaxations of candidate slabs, 3 runs (at most 128 atoms): from 47 s (1 face) to 5.4 min (12 faces) on 16 vCPUs, summing to 7.0 min.", "r²SCAN+rVV10 relaxation in a fixed cell, 6 runs (cell with vacuum): from 13 s (24 atoms, 9 k-points, 5 steps) to 61 s (60 atoms, 6 k-points, 7 steps) on 16 vCPUs (AMD EPYC), summing to 3.1 min.", "r²SCAN+rVV10 single point, 7 runs: from 14 s (12 atoms, 36 k-points) to 32 s (24 atoms, 9 k-points, cell with vacuum) on 4 vCPUs (AMD EPYC), summing to 2.5 min.", "r²SCAN+rVV10 single point, 6 runs (cell with vacuum): from 13 s (24 atoms, 9 k-points) to 29 s (60 atoms, 6 k-points) on 16 vCPUs (AMD EPYC), summing to 1.9 min.", "r²SCAN+rVV10 single point with band energies, 3 runs (cell with vacuum): from 35 s (36 atoms, 9 k-points, bands at 16 k-points) to 60 s (60 atoms, 6 k-points, bands at 14 k-points) on 16 vCPUs (AMD EPYC), summing to 2.6 min.", "r²SCAN+rVV10 single point with band energies, 2 runs (12 atoms, bands at 1 k-point): 11 s (3×3×3 k-mesh) and 16 s (64 k-points) on 4 vCPUs (AMD EPYC).", "HSE06 single point (12 atoms, 64 k-points): 25 s on 16 vCPUs (AMD EPYC).", "HSE06 single point, 3 runs (cell with vacuum): from 28 s to 36 s (both of those: 24 atoms, 4 k-points) on 16 vCPUs (AMD EPYC), summing to 92 s.", "Together these used 4.6 vCPU-hours.", "These runs were for 3 cuts of its faces together."]}}